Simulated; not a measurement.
{"formula": "Pt5CdGe", "space_group": "P4/mmm", "property": "orbital make-up of the electronic states", "method": {"name": "r²SCAN, with Löwdin's projections of the states", "program": "our DFT code", "known_error": "In our tests on 61 crystals, our DFT code and VASP agreed within 0.05 eV on a centre and 1 point on a share nine times in ten, but another choice of orbitals often changes a share by 10 to 60% of itself, and typically moves a centre by 0.1 eV, or by 0.3 for an early metal's d and 0.7 for a metal's p."}, "notes": ["Our DFT code projects the states on free atoms' orbitals, made orthogonal by Löwdin's method, and our own script averages over energy, so counts and shares are approximate.", "A shell's centre is the mean energy of the middle 80% of its filled states, over all its element's atoms, and its marks are the means around their 10% and 90% points. Its count includes its share of the bonds, so a formally empty shell has one too.", "In our tests against measurement (in arXiv:1505.05245 and arXiv:2007.11150), r²SCAN put the d states of Zn and Cd 1.6 to 3.2 eV too high.", "Energies are from the Fermi level, and states are counted down to −12 eV, or −17 for Cd 4d, Ge 4s and Ge 4p. A shell may have gaps between its marks, so its centre is a mean and needn't be a level. Weight in a distant band can pull a mark far out, and the centre too.", "Densities of states are of both spins, and are converged to about 5%, except beside narrow peaks and in dips. Those at the Fermi level are averaged over about 0.1 eV, so beside a steep edge they take in its tail.", "The rest of the states lies in shells that aren't named, such as most elements' outer s, or in no orbital, as between the atoms. Most metals' empty p shells aren't projected on, so their neighbours' counts and shares take in part of that weight.", "These states are calculated without spin–orbit coupling, which would split Pt 5d."], "values": {"filled_shells": {"Pt 5d": {"electrons_per_atom": 9.1, "centre_eV": -2.9, "lower_mark_eV": -5.3, "upper_mark_eV": -0.9}, "Cd 4d": {"electrons_per_atom": 10.0, "centre_eV": -8.6, "lower_mark_eV": -8.8, "upper_mark_eV": -7.4}, "Ge 4s": {"electrons_per_atom": 1.4, "centre_eV": -9.8, "lower_mark_eV": -11.2, "upper_mark_eV": -3.1}, "Ge 4p": {"electrons_per_atom": 2.8, "centre_eV": -4.66, "lower_mark_eV": -6.9, "upper_mark_eV": -0.9}}, "states_at_the_fermi_level_per_eV_per_atom": 0.62, "mean_states_per_eV_per_atom_in_ranges_from_the_fermi_level": {"−1.5 to 0 eV": 1.11, "−0.3 to 0 eV": 0.77, "0 to 0.3 eV": 0.46, "0 to 1.5 eV": 0.25}, "shares_at_the_fermi_level_percent": {"Pt 5d": 72, "Ge 4p": 9, "Ge 4s": 1, "Cd 4d": 1, "the rest": 18}, "states_at_the_fermi_level_per_eV_per_atom_of_its_element": {"Pt 5d": 0.62, "Cd 4d": 0.027, "Ge 4s": 0.065, "Ge 4p": 0.37}}, "structure": {"cell": {"a": 3.965, "c": 7.269}, "sites": [["Pt", "1a", 0, 0, 0], ["Pt", "4i", 0, 0.5, 0.2866], ["Cd", "1c", 0.5, 0.5, 0], ["Ge", "1b", 0, 0, 0.5]], "relaxed_in": "r²SCAN", "starting_structure": "a calculated one, made by putting other elements into a structure from the Materials Project or the Crystallography Open Database and relaxing it with the learned potential PET-OMat"}, "ground_state": {"method": "r²SCAN", "program": "our DFT code", "energy_above_hull_meV_per_atom": 8, "magnetic_order": "none"}, "notes_on_the_results": {"notes": ["Within 1.5 eV of the Fermi level the density of states, per eV and atom and averaged over about 0.1 eV, is highest (1.81) at the lower end of that range. Within 1.5 eV of the Fermi level it is lowest (0.11) at +0.90 eV."]}, "run_times": {"this_property": ["Our DFT code, r²SCAN single point with density of states (7 atoms, 405 k-points, 2,601-point k-mesh for the density of states): 48 s on 4 vCPUs (Intel Xeon)."]}}